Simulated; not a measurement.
{"formula": "C12H8CaN2O6", "space_group": "P2_1/c", "property": "Bader charges", "method": {"name": "r²SCAN+rVV10, with Bader's analysis of the density", "program": "our DFT code", "known_error": "In our tests on over 100 crystals, our DFT code's and VASP's mean charges of an element differed by 0.01 e in the median, and by about 0.3 e at most, in perchlorates, where our DFT code's match a calculation with all the electrons."}, "notes": ["Sites are numbered by element in the order of the structure's list, and are given only where an element's atoms differ by 0.05 e or more.", "A Bader charge is not an oxidation state: in a salt it's usually smaller, and in an alloy it also counts how the atoms share the space.", "Our own script averages the atoms' charges, and gives any maximum of the density on a bond between two like atoms of a non-metal or metalloid to those atoms.", "The remaining notes are on the crystal's structure and ground state.", "The gap in r²SCAN+rVV10 is typically 20 to 30% too narrow, by our tests."], "values": {"mean_charges_e": {"Ca": 1.68, "C": 0.44, "O": -1.1, "N": -0.7, "H": 0.13}, "charges_of_unlike_sites_e": {"C1": 1.77, "C2": 0.02, "C3": 0.0, "C4": 0.43, "C5": 0.0, "C6": 0.41, "O1": -1.3, "O2": -1.3, "O3": -0.69}, "mean_basin_volumes_Å3": {"Ca": 12.0, "C": 9.1, "O": 16.7, "N": 9.0, "H": 5.3}}, "structure": {"cell": {"a": 6.859, "b": 10.884, "c": 7.878, "beta": 106.37}, "sites": [["Ca", "2a", 0, 0, 0], ["C", "4e", 0.0829, 0.2341, 0.3022], ["C", "4e", 0.2271, 0.0524, 0.4931], ["C", "4e", 0.2455, 0.1747, 0.4484], ["C", "4e", 0.3635, 0.0018, 0.6386], ["C", "4e", 0.4134, 0.2403, 0.5479], ["C", "4e", 0.4463, 0.6845, 0.8135], ["O", "4e", 0.0239, 0.6651, 0.3159], ["O", "4e", 0.0611, 0.1515, 0.8113], ["O", "4e", 0.3467, 0.5176, 0.6301], ["N", "4e", 0.475, 0.5676, 0.766], ["H", "4e", 0.1048, -0.0046, 0.4154], ["H", "4e", 0.3065, 0.7258, 0.7358], ["H", "4e", 0.3534, 0.59, 0.1865], ["H", "4e", 0.4356, 0.1642, 0.0196]], "relaxed_in": "r²SCAN+rVV10", "starting_structure": "a measured one from the Crystallography Open Database"}, "ground_state": {"method": "r²SCAN+rVV10", "program": "our DFT code", "energy_above_hull_meV_per_atom": 327, "magnetic_order": "none"}, "run_times": {"this_property": ["Our DFT code, r²SCAN+rVV10 single point with Bader charges (58 atoms, 90 k-points): 38 s on 16 vCPUs (AMD EPYC)."]}}